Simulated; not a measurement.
{"formula": "Ba2Co4Si5", "space_group": "Cmcm", "property": "electric field gradients and quadrupole couplings", "method": {"name": "r²SCAN", "program": "dft", "known_error": "In our tests on 74 crystals, 83 quadrupole couplings of various elements lay typically 10% from the measured ones, and within 25% four times in five, though small ones can be far off."}, "notes": ["The gradients are for atoms at rest. Vzz is the tensor's principal value of largest size. A coupling is the size of eQVzz/h, for the isotope's tabulated quadrupole moment Q (Stone, IAEA, INDC(NDS)-0833, 2021). A site's number counts its element's sites in the structure's order.", "The remaining notes are on the crystal's structure and ground state.", "r²SCAN puts the magnetic metals Cr, Fe and Co too low in energy beside many of their compounds, so one that has been made can seem unstable, most of all where that element is among its competing phases.", "In an intermetallic compound, boride, carbide or silicide of a transition metal, the gap in r²SCAN can be too wide as well as too narrow."], "structure": {"cell": {"a": 10.621, "b": 6.307, "c": 10.925}, "sites": [["Ba", "8e", 0.2033, 0, 0], ["Co", "8f", 0, 0.3137, 0.1397], ["Co", "8g", 0.117, 0.6437, 0.25], ["Si", "4c", 0, 0.975, 0.25], ["Si", "8f", 0, 0.3492, 0.573], ["Si", "8g", 0.1878, 0.2944, 0.25]], "relaxed_in": "r²SCAN", "starting_structure": "a guess, made by putting other elements into a known structure and scaling its cell"}, "values": {"sites": {"Ba": {"Vzz_1e21_V_per_m2": 19.9, "asymmetry": 0.17, "isotope": "137Ba", "quadrupole_coupling_size_MHz": 114, "highest_NQR_line_MHz": 57.2}, "Co1": {"Vzz_1e21_V_per_m2": 3.34, "asymmetry": 0.77, "Vzz_axis": "towards a neighbouring Si", "isotope": "59Co", "quadrupole_coupling_size_MHz": 33.9, "highest_NQR_line_MHz": 6.81}, "Co2": {"Vzz_1e21_V_per_m2": -4.86, "asymmetry": 0.72, "Vzz_axis": "towards a neighbouring Co", "isotope": "59Co", "quadrupole_coupling_size_MHz": 49.3, "highest_NQR_line_MHz": 9.99}, "Si1": {"Vzz_1e21_V_per_m2": -3.3, "asymmetry": 0.62}, "Si2": {"Vzz_1e21_V_per_m2": -6.16, "asymmetry": 0.52}, "Si3": {"Vzz_1e21_V_per_m2": -6.28, "asymmetry": 0.74}}}, "ground_state": {"method": "r²SCAN", "program": "dft", "energy_above_hull_meV_per_atom": 79, "magnetic_order": "none"}, "notes_on_the_results": {"notes": ["By Löwdin's projections, Co1's d orbitals hold 7.98 electrons, and dxy + dx²−y² − (dxz + dyz)/2 − dz² is +0.07, with z along the axis of Vzz; Co2's d orbitals hold 7.99 electrons, and dxy + dx²−y² − (dxz + dyz)/2 − dz² is −0.04, with z along the axis of Vzz. These counts move charge from anions to cations, so they compare only between sites with like neighbours, and to about 0.03 electron. A positive imbalance makes Vzz more positive, but uneven p orbitals, which aren't counted, often outweigh it."]}, "run_times": {"this_property": ["r²SCAN single point with electric field gradients (22 atoms, 108 k-points): 35 s on 4 vCPUs (Intel Xeon).", "r²SCAN single point (22 atoms, 108 k-points): 78 s on 4 vCPUs (Intel Xeon).", "Together these used 7.5 vCPU-minutes."]}}